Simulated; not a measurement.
{"fragment": "RhH(CO)4", "formula": "RhC4HO4", "covered_by": "CO*, 6 in the cell, or 6.0 a nm²", "face": "Rh(111)", "about": "Part of a network of reactions for the thermal atomic layer deposition of Rh on itself. The slab was cut from the crystal at rev-vdW-DF2's lattice (a = 3.811 Å), and is 6.6 Å thick, with its lowest 50% of atoms held. In rev-vdW-DF2's tests of this slab with Cl, CO and an adatom, a finer k-mesh than the energies' moved an energy of adsorption by up to 0.01 eV (0.6%), a wider cell (where the site was the same) by 0.04 eV (2.1%), and more held layers by 0.06 eV (3.0%), where the percentages are of those energies' mean size. The clean slab has no moment in rev-vdW-DF2, but r²SCAN+rVV10 has a magnetic state that is 3 meV an atom lower, which isn't used.", "method": "Plane-wave PAW DFT in our DFT code. rev-vdW-DF2 made the structures and vibrations, from starts that learned potentials proposed, and r²SCAN+rVV10, optB88-vdW and RPBE are single points on those structures. optB88-vdW is close kin to rev-vdW-DF2, so their agreement shows little. RPBE has no dispersion, so it binds large fragments too weakly, to the slab and to each other. A star marks what is adsorbed. Energies are electronic, with no zero-point energy unless they say so. PET-MAD ran with D3 dispersion. The slab is Rh64, with its lowest 32 atoms held, in a cell of 1.01 nm² by 25 Å, with a dipole correction. Its k-mesh is 2×2 shifted for structures and 3×3 shifted for energies, which are extrapolated from a Gaussian smearing of 0.2 eV. Each energy had a search for lower electronic states. rev-vdW-DF2's also tested for a magnet, and the other methods have spin only where it found one. In a bond or a structure the slab's atoms are marked (s) and the layer's (l), and z is from the slab's highest atom under the layer alone. Atoms count as bonded within 1.22 times the sum of their covalent radii plus 0.1 Å, and hollows of different stacking aren't told apart. Wavenumbers are with the slab held still, so by the reduced mass the stretch of a bond to one of its atoms is too low, by up to about half where that atom is much the lighter. The layer is held still too, so the stretch of a heavy atom's bond to one of its light atoms can be several times too low. The layer's copies are spectators, and whatever the equation names is added to them. Every structure has that same count, which stay whole on the slab but are arranged anew, and its energy is taken against the layer alone, as its own search arranged it, which needn't be the lowest way. What is added can squeeze the spectators into the rest of a small cell, which can cost more than on a wide face at this coverage. Only a metal atom that is added, bare or in a complex, may bond to spectators, and not if one of its ligands is their like. Any other bond to one counts as another species, and so as another step. Whether such a layer would form, or last at a process's temperature, isn't tested here.", "the_layer_alone_in_rev-vdW-DF2": {"copies_by_their_bonds": {"C to 3 Rh": 6}}, "known_errors": ["Against 9 binding energies of H, O and small molecules on Ru, Rh and Ir, derived from measurements, the mean absolute error was 0.33 eV (29% of the mean size) in rev-vdW-DF2, 0.49 (43%) in r²SCAN+rVV10, 0.33 (29%) in optB88-vdW and 0.29 (25%) in RPBE. In rev-vdW-DF2, all of them were too strong. RPBE's error is mostly that of NH₃ and two alkanes, which it binds too weakly or not at all. In rev-vdW-DF2, 7 differences between them of over 0.2 eV (0.61 on average) were 25% off, and 100% had the right sign. So rev-vdW-DF2 missed our pass mark (0.2 eV and 25%, with differences under 50% off and 85% right in sign). Trends between faces are barely tested. No measured case had a halogen, a precursor or a large ligand, or was on Mo or a compound.", "In all 26 whole reactions that were checked against tabulated enthalpies (of metal halides, carbonyls and RuO₄), all four methods put the way from the gaseous precursor to the film too far uphill, by a mean 1.6 to 1.9 eV a molecule (47% to 57% of the mean size). Their spread doesn't show this error, and how it's shared among the steps is unknown.", "That check is of clean faces. Among spectators only two values were checked, water's binding among O on Ru and CO's barrier to burning among O on Rh (with 0.44 of a layer, against the measured 0.5), and the mean absolute error was 0.18 eV (20% of the mean size) in rev-vdW-DF2, 0.33 (37%) in r²SCAN+rVV10, 0.18 (21%) in optB88-vdW and 0.27 (30%) in RPBE. These are too few for a pass.", "A lower arrangement may exist. A fragment that is no step's reactant has seldom had such a start.", "Of 161 random states and tops on covered faces, a search twice as long from another seed found one lower by over 0.1 eV for 29 (18%), by 1.12 eV at most, and only a higher one for 25. It found one for 1 of the 2 that had none.", "In 14 random cases with no spin in the narrower cells, VASP's r²SCAN+rVV10 gave the saddles' heights over their two ends within 0.008 eV of this program's on average (1.0% of their mean size), and 0.04 eV at worst."], "search": "The learned potential PET-MAD relaxed 56 starts, and then 32 changes to the lowest. The starts brought the free molecule down onto the layer or into a hole in it, or took its poses from the clean face, so a lower form may lie behind a barrier. One more had DFT's state on the clean face, held while the spectators settled. Some were set aside, as it broke up (10 starts). Another learned potential relaxed the lowest again. DFT relaxed 7 of the proposed structures. The given state is from one that was taken from the path of a step.", "reaction": "RhH(CO)4(g) → RhH(CO)4*", "its_energy_eV": {"covered": {"rev-vdW-DF2": -3.2, "r²SCAN+rVV10": -3.94, "optB88-vdW": -3.26, "RPBE": -1.05, "range": "2.89 eV, 101% of their mean size (0.74 eV without RPBE)", "signs": "agree"}, "clean": {"rev-vdW-DF2": -3.74, "r²SCAN+rVV10": -4.4, "optB88-vdW": -3.64, "RPBE": -2.0}}, "rise_from_the_clean_face_eV": {"rev-vdW-DF2": 0.54, "r²SCAN+rVV10": 0.46, "optB88-vdW": 0.38, "RPBE": 0.96, "range": "0.58 eV, 99% of their mean size (0.16 eV without RPBE)", "signs": "agree"}, "entrance": "PET-MAD pressed the molecule through the layer onto the slab and lifted it off in several ways, and DFT relaxed only the highest point of the lowest one or two, with the height of its centre held and springs that keep its bonds from stretching far, which can raise it. A point whose layer then moved by over 0.8 Å is passed over, so the easiest way in may be lower. It lay 3.5 Å from the slab, and at -0.34 eV against the free molecule in rev-vdW-DF2. So no clear barrier over the gas was seen, but the potential may hide one further in.", "in_rev-vdW-DF2": {"bonded": "Rh to 3 Rh; C to 1 Rh (×2); C to 3 Rh; H to 3 Rh", "bonded_on_the_clean_face": "Rh to 3 Rh; C to 1 Rh (×3); H to 3 Rh", "bonds_to_the_slab_Å": {"Rh1–Rh(s)": [2.92, 2.94, 2.97], "C2–Rh(s)": [2.04], "C4–Rh(s)": [2.01], "C8–Rh(s)": [2.04, 2.07, 2.09], "H10–Rh(s)": [1.71, 1.78, 1.81]}, "own_bonds_Å": {"Rh1–C2": 1.99, "C2–O3": 1.18, "Rh1–C4": 2.05, "C4–O5": 1.17, "Rh1–C6": 1.9, "C6–O7": 1.14, "Rh1–O9": 2.37, "C8–O9": 1.21, "Rh1–H10": 1.8}, "bader_charge_e": -0.42, "bader_charges_e": {"Rh1": 0.57, "C2": 0.86, "O3": -1.06, "C4": 0.88, "O5": -1.06, "C6": 1.04, "O7": -1.06, "C8": 0.67, "O9": -1.06}, "work_function_eV": {"the_layer_alone": 6.9, "with_it": 6.54}, "wavenumbers_cm-1": "39 52 70 77 91 105 131 192 222 224 226 337 339 363 377 386 393 413 434 450 461 473 544 986 1169 1470 1581 1810 1827 2069", "to_the_nearest_spectators_Å": ["C8–C(l) 2.91", "C8–C(l) 3.02", "O5–O(l) 3.05"], "structure_Å": "Rh1 0.00 0.00 2.42; C2 1.61 -1.11 2.07; O3 2.47 -1.54 2.74; C4 -1.43 -1.42 2.03; O5 -1.97 -2.16 2.77; C6 0.08 -0.21 4.31; O7 0.14 -0.38 5.44; C8 -1.40 2.19 1.30; O9 -1.29 1.99 2.49; H10 -0.01 -0.02 0.62; Rh(s) -1.44 -1.00 0.07; Rh(s) 1.38 -0.97 0.04; Rh(s) -0.07 1.51 -0.13; Rh(s) -2.80 1.42 -0.05; Rh(s) -1.44 3.77 0.01; C(l) -1.99 5.03 1.49; C(l) -4.05 0.74 1.47; O(l) -5.01 -2.11 2.67"}, "notes": ["RhH(CO)4* is bound differently on the clean face (Rh to 3 Rh; C to 1 Rh (×3); H to 3 Rh), so the two faces' values are of unlike states."], "doubts": ["Some of these results are doubtful; see the notes after them."], "notes_on_the_results": {"doubts": ["RhH(CO)4* has a ligand that touches its Rh only by another atom than the usual C, which is 2.83 Å away.", "In rev-vdW-DF2 2 of 7 starts of RhH(CO)4* didn't stay as they were. The lowest of those became RhH(CO)3* + CO*, 0.40 eV below the given state, which may be short-lived.", "On PET-MAD 10 of 56 starts of RhH(CO)4* broke up, so it may split where it reaches the slab, as most of those starts put it in a ready hole in the layer. Its state is only the lowest that stayed whole.", "RhH(CO)4* on the clean face is 0.26 eV higher in rev-vdW-DF2 in the lowest pose found with no bond past the usual limit.", "In rev-vdW-DF2 3 of 5 starts of RhH(CO)4* on the clean face didn't stay as they were. The lowest of those became RhH(CO)3* + CO*, 0.46 eV below the given state, which may be short-lived.", "On PET-MAD 87 of 112 starts of RhH(CO)4* on the clean face broke up, so it may split as it lands. Its state is only the lowest that stayed whole."]}, "run_times": ["a search for a fragment's layers with the learned potential PET-MAD (104 atoms): 1,546 s on 16 vCPUs (AMD EPYC).", "anneals by molecular dynamics, and relaxations with a learned potential, and not DFT (76 atoms): 81 s on one shared H100.", "relaxations with a learned potential, and not DFT, 2 runs (76 to 86 atoms): 2 to 5 s each on one shared H100.", "rev-vdW-DF2 relaxation of a slab in our DFT code, 11 runs (76 to 86 atoms): 43 to 1,013 s each on 16 vCPUs (AMD EPYC, Intel Xeon).", "rev-vdW-DF2 single point on a slab in our DFT code, with a search for lower electronic states, 7 runs (76 to 86 atoms): 25 to 1,413 s each on 16 vCPUs (AMD EPYC, Intel Xeon).", "a search for a fragment's poses with the learned potential PET-MAD (74 atoms): 1,387 s on 16 vCPUs (AMD EPYC).", "a search for a fragment's poses among spectators with the learned potential PET-MAD (86 atoms): 527 s on 16 vCPUs (AMD EPYC).", "a search for spectators' places around a held fragment with the learned potential PET-MAD (86 atoms): 119 s on 16 vCPUs (Intel Xeon).", "r²SCAN+rVV10 single point on a slab in our DFT code, with a search for lower electronic states, 4 runs (76 to 86 atoms): 157 to 524 s each on 16 vCPUs (AMD EPYC, Intel Xeon).", "optB88-vdW single point on a slab in our DFT code, with a search for lower electronic states, 4 runs (76 to 86 atoms): 45 to 124 s each on 16 vCPUs (AMD EPYC, Intel Xeon).", "RPBE single point on a slab in our DFT code, with a search for lower electronic states, 4 runs (76 to 86 atoms): 51 to 170 s each on 16 vCPUs (AMD EPYC, Intel Xeon).", "rev-vdW-DF2 force constants of an adsorbate by finite differences in our DFT code, 2 runs (86 atoms): 500 to 631 s each on 16 vCPUs (AMD EPYC, Intel Xeon).", "rev-vdW-DF2 relaxation with a molecule's height held in our DFT code, with the learned potential PET-MAD choosing the steps, 2 runs (86 atoms): 522 to 696 s each on 16 vCPUs (Intel Xeon)."]}